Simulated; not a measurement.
{"material": "amorphous SiO₂/largely crystalline HfO₂ with an oxide layer of 75% Ce and 25% Ga", "family": "dipole layers between amorphous silica and largely crystalline hafnia", "design": {"dopant": "Ce", "codopant": "Ga", "share": 25}, "added_cations_1e14_per_cm2": {"Ce": 5.44, "Ga": 1.81}, "method": "Learned potentials made this structure. NEP89 quenched the two films, and PET-MAD relaxed them, and then, with every mass set to 25 u, melted the middle of the stack at 5000 K, held it at 3200 K for 4.5 ps, cooled it to 1400 K in 9 ps and then to 100 K, and relaxed it. r²SCAN at 500 eV (PAW, Γ point, dipole correction) then relaxed it for up to 12 steps, towards 0.12 eV/Å. Atoms tagged 0 stayed where the potentials put them, and those tagged 2 moved as one body. The undoped stacks' and crystalline oxides' values were calculated beforehand in the DFT code, with the same PAW files. A threshold shift is the vacuum step of a blank, which is the same stack with a layer of HfO₂, less this stack's.", "check_against_measurements": "This method missed its check: for six elements, differences between mean shifts were 0.32 V off, where 0.25 was allowed and predicting no change gives 0.44. That supports a large change's direction, and not its size. The other quantities are unchecked. No measured shift was compared for Ce. No measured shift was compared for Ga.", "limits": "There is no silicon channel, gate metal or fixed charge, and the layer was put at the interface by hand. The potentials have no explicit long-range electrostatics. PET-MAD's energies favour large dipoles more than r²SCAN's do, so it probably exaggerates differences between layers. The slab's free faces can set its gap. The melt's height is fixed by an assumed volume for each oxide, which the added thickness mostly repeats.", "note": "This is one small glass. Its step scatters from glass to glass by 0.6 to 1.2 V, depending on the layer, so only the mean of many is a prediction. A state's shares are as the DFT code divides it among the atoms, and another division would give other shares.", "zero_of_the_shifts": "The blank only adds HfO₂ to HfO₂, which should shift nothing, yet its vacuum step lies 0.26 ± 0.05 V from that of the stack with no layer, for an unknown cause. So the zero of these shifts is unsure by about that much, and those from the blank were mostly more negative than the measured ones.", "threshold_shift_of_all_cells_V": {"mean": -0.463, "standard_error": 0.065, "cells": 123, "mean_from_the_stack_with_no_layer": -0.201}, "r2SCAN": {"vacuum_step_hafnia_less_silica_eV": -1.399, "slab_gap_eV": 1.399, "highest_filled_state_shares": {"O": 0.94, "Si": 0.05, "Hf": 0.0, "Ga": 0.0, "Ce": 0.01}, "lowest_empty_state_shares": {"O": 0.04, "Si": 0.0, "Hf": 0.0, "Ga": 0.0, "Ce": 0.95}, "threshold_shift_V": -0.019, "largest_force_left_eV_per_angstrom": 0.091, "dopants": {"Ce": {"effective_coordination_number": 5.08, "oxygen_bond_angstrom": 2.232, "share_of_its_oxygens_on_Si": 0.52, "share_of_its_oxygens_on_Hf": 0.48}, "Ga": {"effective_coordination_number": 4.31, "oxygen_bond_angstrom": 1.916, "share_of_its_oxygens_on_Si": 0.5, "share_of_its_oxygens_on_Hf": 0.62}}, "Si_O_Si_bridges": 39, "oxygens_on_one_Si": 19, "O_O_bonds": 0}, "structure_from_the_learned_potentials": {"cell_angstrom": [10.5, 10.5, 30.0], "elements": "O O O O O O Si O O O O O Si Si O O Si O O Si O O Si Si O O O Si O Si Si O O O O O Si O O O Si O O Si Si Si O Si Si Si Si Si O O Si Si O O O O O Si O O Si O O O O O O O Hf O Hf Hf O Hf Hf Hf O Hf O O O O O O O Hf Hf O Hf Hf O O O O Hf O O O Hf O O O O Hf O O O O O Hf O O O Hf Hf Hf O Hf O O O Hf Hf O O O O O O O O O O Hf Hf O O O Hf O Ga Ce Ce O O O O O Ce O O O Ce Ce O Ce Ga O O O O O O", "tags": "11011101000011110100001111110101011001101010001011111001111110011000000121112121222212212121211121221121211211122111211112222122112212222121112211111111111111111111111", "positions_angstrom": [[7.521, 4.488, 11.376], [2.922, 1.154, 12.637], [5.738, 10.232, 6.603], [6.93, 6.986, 18.954], [1.6, 3.247, 16.807], [4.333, 1.966, 10.589], [6.43, 6.566, 7.832], [9.89, 5.76, 11.338], [1.25, 0.537, 7.717], [0.655, 1.933, 5.596], [3.642, 8.702, 7.042], [6.142, 5.999, 9.353], [7.386, 6.534, 14.209], [5.098, 6.774, 10.369], [10.036, 1.328, 9.372], [4.439, 3.818, 15.847], [0.728, 7.141, 8.233], [1.938, 1.732, 10.048], [9.621, 7.134, 5.686], [8.644, 1.46, 8.571], [10.139, 5.967, 7.99], [3.02, 0.403, 5.924], [4.774, 5.363, 13.072], [8.546, 9.068, 12.911], [0.319, 7.409, 18.69], [7.975, 8.026, 14.073], [8.644, 8.535, 17.379], [0.159, 3.327, 17.476], [0.461, 9.756, 5.491], [5.707, 9.515, 11.664], [0.999, 1.764, 8.753], [4.551, 5.689, 11.478], [2.16, 6.698, 7.58], [0.751, 7.433, 9.83], [6.112, 0.262, 10.456], [4.944, 6.432, 7.117], [1.363, 0.512, 6.1], [7.671, 2.431, 9.422], [7.291, 9.676, 12.186], [7.773, 0.113, 8.345], [4.548, 0.412, 9.984], [8.379, 9.39, 6.174], [3.403, 5.497, 13.936], [7.14, 9.61, 7.231], [4.124, 10.233, 6.981], [3.674, 7.267, 7.752], [2.208, 6.207, 17.026], [10.28, 2.947, 6.581], [0.09, 7.276, 11.302], [9.897, 7.475, 17.285], [3.888, 0.372, 13.754], [2.858, 2.119, 11.338], [3.451, 4.577, 18.829], [0.056, 8.493, 7.637], [9.87, 8.713, 6.184], [5.378, 3.031, 14.814], [9.464, 8.318, 11.772], [5.034, 9.937, 13.114], [2.555, 3.62, 11.729], [8.454, 5.518, 13.585], [9.81, 3.577, 12.66], [9.252, 5.818, 6.634], [8.962, 2.128, 7.119], [5.831, 7.94, 11.184], [8.855, 4.792, 12.178], [9.746, 4.379, 5.99], [3.961, 7.389, 9.348], [6.796, 8.162, 7.895], [7.65, 5.815, 7.039], [4.055, 0.388, 8.474], [0.745, 3.134, 7.896], [4.057, 9.707, 10.882], [5.215, 6.694, 22.979], [9.451, 10.166, 13.681], [5.19, 0.482, 19.266], [6.643, 7.903, 17.065], [5.215, 2.81, 24.452], [6.942, 8.407, 20.423], [3.465, 4.106, 24.082], [1.835, 0.414, 18.989], [1.715, 2.81, 24.455], [6.966, 9.357, 24.08], [10.465, 0.327, 22.694], [6.965, 2.856, 22.498], [6.795, 1.689, 18.775], [5.218, 8.062, 24.45], [5.215, 0.002, 24.504], [0.282, 7.939, 16.028], [3.463, 2.855, 22.497], [2.647, 4.676, 15.884], [3.465, 9.356, 24.08], [8.582, 9.499, 20.432], [6.963, 4.106, 24.082], [1.793, 5.798, 19.158], [5.233, 9.557, 20.753], [3.535, 1.719, 18.918], [3.465, 0.328, 22.69], [5.331, 4.187, 20.46], [8.713, 6.692, 22.98], [10.469, 8.106, 22.494], [1.79, 9.547, 20.564], [9.159, 0.583, 16.338], [10.466, 9.354, 24.081], [1.642, 1.74, 20.748], [3.466, 5.578, 22.693], [5.202, 9.003, 16.271], [5.246, 1.714, 20.879], [1.715, 6.692, 22.978], [1.773, 10.151, 17.095], [1.028, 4.707, 14.721], [9.101, 6.044, 17.531], [8.716, 8.061, 24.451], [8.715, 0.003, 24.509], [7.04, 3.012, 20.303], [0.067, 2.031, 18.537], [6.549, 9.51, 18.557], [10.466, 2.854, 22.5], [10.479, 3.103, 20.406], [10.426, 8.511, 20.408], [3.463, 3.154, 20.363], [10.493, 10.014, 19.006], [5.216, 1.443, 22.979], [3.466, 8.105, 22.495], [1.715, 5.252, 24.505], [5.215, 5.252, 24.507], [5.14, 5.744, 19.086], [1.715, 1.442, 22.982], [8.716, 2.811, 24.455], [6.916, 3.194, 15.429], [5.189, 6.942, 20.83], [8.712, 5.252, 24.508], [6.964, 5.578, 22.692], [8.804, 6.976, 20.738], [6.969, 8.107, 22.494], [1.715, 8.06, 24.449], [6.968, 0.33, 22.692], [1.716, 0.001, 24.507], [3.484, 8.431, 20.485], [10.464, 4.106, 24.084], [1.663, 6.996, 20.854], [6.959, 4.516, 18.4], [5.901, 6.39, 13.609], [8.717, 1.443, 22.983], [10.463, 5.578, 22.694], [8.447, 5.756, 19.274], [6.666, 2.55, 11.238], [9.043, 2.07, 14.413], [1.266, 7.113, 12.38], [3.611, 9.689, 18.761], [3.425, 7.131, 19.003], [5.068, 6.646, 17.223], [7.282, 6.208, 15.807], [1.362, 4.993, 12.799], [0.499, 1.602, 14.65], [8.699, 4.269, 20.35], [4.753, 1.553, 14.541], [0.652, 10.062, 15.229], [3.347, 8.301, 16.803], [5.325, 3.812, 13.306], [8.65, 0.304, 18.33], [7.68, 4.474, 16.657], [0.225, 4.467, 18.672], [1.722, 4.286, 20.647], [2.888, 9.964, 14.662], [8.767, 1.813, 20.798], [9.318, 3.483, 16.559], [7.481, 1.896, 12.97]]}, "structure_after_r2SCAN": {"cell_angstrom": [10.5, 10.5, 30.0], "elements": "O O O O O O Si O O O O O Si Si O O Si O O Si O O Si Si O O O Si O Si Si O O O O O Si O O O Si O O Si Si Si O Si Si Si Si Si O O Si Si O O O O O Si O O Si O O O O O O O Hf O Hf Hf O Hf Hf Hf O Hf O O O O O O O Hf Hf O Hf Hf O O O O Hf O O O Hf O O O O Hf O O O O O Hf O O O Hf Hf Hf O Hf O O O Hf Hf O O O O O O O O O O Hf Hf O O O Hf O Ga Ce Ce O O O O O Ce O O O Ce Ce O Ce Ga O O O O O O", "tags": "11011101000011110100001111110101011001101010001011111001111110011000000121112121222212212121211121221121211211122111211112222122112212222121112211111111111111111111111", "positions_angstrom": [[7.683, 4.588, 11.288], [3.104, 1.337, 12.62], [5.738, 10.232, 6.603], [7.223, 7.358, 18.825], [1.818, 3.486, 16.701], [4.358, 2.066, 10.478], [6.43, 6.566, 7.832], [9.979, 5.994, 11.366], [1.25, 0.537, 7.717], [0.655, 1.933, 5.596], [3.642, 8.702, 7.042], [6.142, 5.999, 9.353], [7.553, 6.715, 14.149], [5.15, 6.863, 10.345], [10.035, 1.325, 9.376], [4.624, 4.026, 15.833], [0.728, 7.141, 8.233], [1.926, 1.77, 10.069], [9.621, 7.134, 5.686], [8.644, 1.46, 8.571], [10.139, 5.967, 7.99], [3.02, 0.403, 5.924], [4.929, 5.549, 13.07], [8.7, 9.286, 12.851], [0.608, 7.779, 18.559], [8.174, 8.193, 13.996], [8.944, 8.897, 17.241], [0.385, 3.653, 17.371], [0.461, 9.756, 5.491], [5.826, 9.635, 11.592], [0.999, 1.764, 8.753], [4.636, 5.816, 11.494], [2.16, 6.698, 7.58], [0.842, 7.504, 9.8], [6.159, 0.383, 10.409], [4.944, 6.432, 7.117], [1.363, 0.512, 6.1], [7.69, 2.47, 9.397], [7.433, 9.754, 12.05], [7.773, 0.113, 8.345], [4.588, 0.492, 9.962], [8.379, 9.39, 6.174], [3.562, 5.686, 13.924], [7.14, 9.61, 7.231], [4.124, 10.233, 6.981], [3.674, 7.267, 7.752], [2.486, 6.537, 16.919], [10.28, 2.947, 6.581], [0.246, 7.465, 11.295], [10.176, 7.813, 17.162], [4.099, 0.573, 13.714], [2.92, 2.245, 11.281], [3.733, 4.949, 18.699], [0.056, 8.493, 7.637], [9.87, 8.713, 6.184], [5.559, 3.239, 14.8], [9.716, 8.594, 11.767], [5.246, 10.164, 13.049], [2.659, 3.758, 11.64], [8.54, 5.61, 13.546], [9.98, 3.759, 12.587], [9.252, 5.818, 6.634], [8.962, 2.128, 7.119], [5.911, 8.057, 11.094], [8.98, 4.943, 12.12], [9.746, 4.379, 5.99], [3.961, 7.389, 9.348], [6.796, 8.162, 7.895], [7.65, 5.815, 7.039], [4.055, 0.388, 8.474], [0.745, 3.134, 7.896], [4.131, 9.802, 10.896], [5.512, 7.117, 22.85], [9.502, 10.436, 13.657], [5.486, 0.875, 19.139], [6.935, 8.283, 16.924], [5.511, 3.233, 24.324], [7.232, 8.795, 20.289], [3.761, 4.529, 23.954], [2.131, 0.786, 18.858], [2.012, 3.233, 24.326], [7.263, 9.78, 23.951], [10.762, 0.75, 22.565], [7.261, 3.279, 22.369], [7.105, 2.06, 18.667], [5.514, 8.485, 24.321], [5.511, 0.425, 24.376], [0.564, 8.242, 15.89], [3.76, 3.278, 22.369], [2.855, 4.964, 15.831], [3.762, 9.779, 23.951], [8.872, 9.888, 20.295], [7.259, 4.529, 23.954], [2.072, 6.181, 19.035], [5.534, 9.968, 20.63], [3.822, 2.096, 18.799], [3.762, 0.751, 22.562], [5.605, 4.599, 20.354], [9.01, 7.115, 22.852], [10.765, 8.529, 22.365], [2.1, 9.954, 20.435], [9.472, 0.945, 16.236], [10.762, 9.777, 23.952], [1.929, 2.144, 20.613], [3.763, 6.002, 22.564], [5.513, 9.42, 16.152], [5.535, 2.122, 20.742], [2.011, 7.115, 22.849], [2.068, 10.444, 16.994], [1.185, 5.001, 14.713], [9.385, 6.396, 17.404], [9.012, 8.484, 24.322], [9.011, 0.426, 24.38], [7.317, 3.423, 20.173], [0.287, 2.383, 18.45], [6.846, 9.88, 18.432], [10.762, 3.277, 22.372], [10.765, 3.495, 20.29], [10.737, 8.894, 20.279], [3.745, 3.544, 20.233], [10.795, 10.376, 18.878], [5.513, 1.866, 22.851], [3.763, 8.528, 22.367], [2.011, 5.675, 24.377], [5.511, 5.675, 24.378], [5.41, 6.136, 18.966], [2.011, 1.865, 22.853], [9.013, 3.234, 24.326], [7.101, 3.409, 15.387], [5.486, 7.356, 20.695], [9.008, 5.675, 24.38], [7.26, 6.001, 22.564], [9.098, 7.38, 20.608], [7.265, 8.53, 22.366], [2.011, 8.483, 24.32], [7.264, 0.753, 22.563], [2.012, 0.424, 24.379], [3.786, 8.825, 20.354], [10.76, 4.529, 23.955], [1.941, 7.411, 20.726], [7.201, 4.864, 18.307], [6.05, 6.603, 13.575], [9.014, 1.866, 22.854], [10.759, 6.001, 22.566], [8.734, 6.154, 19.14], [6.701, 2.693, 11.2], [9.209, 2.307, 14.313], [1.455, 7.278, 12.33], [3.923, 10.067, 18.629], [3.701, 7.504, 18.889], [5.34, 7.074, 17.105], [7.485, 6.442, 15.752], [1.493, 5.155, 12.761], [0.72, 1.825, 14.432], [8.986, 4.676, 20.214], [4.946, 1.753, 14.524], [0.83, 10.359, 15.124], [3.621, 8.723, 16.669], [5.491, 4.01, 13.298], [8.934, 0.673, 18.258], [7.879, 4.732, 16.57], [0.521, 4.819, 18.533], [2.009, 4.694, 20.531], [3.133, 10.136, 14.632], [9.05, 2.22, 20.679], [9.521, 3.785, 16.487], [7.616, 2.098, 12.912]]}, "run_times": ["melt and quench of 2 cells with the learned potential PET-MAD, 64 runs (167 atoms): 2,063 to 5,001 s each on 4 vCPUs (AMD EPYC, Intel Xeon).", "r²SCAN relaxation, 128 runs (167 atoms): 434 to 13,799 s each on 16 vCPUs (AMD EPYC, Intel Xeon).", "HSE06 single point, 4 runs (167 atoms): 563 to 1,136 s each on 16 vCPUs (AMD EPYC, Intel Xeon)."]}